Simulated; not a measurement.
{"formula": "C40H24S2", "space_group": "P-1", "property": "relaxed structure and formation energy", "method": {"name": "r²SCAN+rVV10", "program": "dft", "known_error": "On molecular and organic crystals with hydrogen in our tests, none with a Hubbard U, it put 14 formation energies 0.1 eV per atom below their measured enthalpies, and made volumes 5% too small, on average. Its competing phases and elements may have used any of our builds. Put on one zero, their energies agreed within 0.13 meV per atom in nine of ten, but about one magnetic run in fifty ended in another state."}, "notes": ["The hull is built from a list of measured and predicted phases of these elements, in the same method. Most of those were relaxed by a learned potential and then loosely by DFT, which in a few left the potential's cell as it was.", "The formation energy leaves out zero-point energy, which matters with so much hydrogen.", "The cohesive energy is relative to free atoms, and not to free molecules.", "An organic compound can lie far above the hull and still keep, since its bonds change only over high barriers.", "The groups are judged by their atoms' distances, and leave out bonds to metals.", "A label such as C1 counts that element's sites, in the structure's order.", "The formation energy is relative to graphite, H₂ molecules and orthorhombic S₈.", "Our list of phases has no other structure of this formula, so none was compared."], "caution": "Some of these results are doubtful; see the notes after them.", "structure": {"cell": {"a": 7.283, "b": 8.545, "c": 11.755, "alpha": 71.64, "beta": 76.07, "gamma": 75.32}, "sites": [["C", "2i", 0.0239, 0.0229, 0.3015], ["C", "2i", 0.0288, 0.8994, 0.1512], ["C", "2i", 0.0571, 0.9698, 0.7981], ["C", "2i", 0.1711, 0.4204, 0.1469], ["C", "2i", 0.1723, 0.8874, 0.3262], ["C", "2i", 0.213, 0.5428, 0.5247], ["C", "2i", 0.2327, 0.3353, 0.2571], ["C", "2i", 0.2309, 0.4048, 0.6257], ["C", "2i", 0.2504, 0.3612, 0.0448], ["C", "2i", 0.2851, 0.8393, 0.4221], ["C", "2i", 0.2908, 0.6803, 0.5147], ["C", "2i", 0.32, 0.4083, 0.7171], ["C", "2i", 0.3732, 0.1889, 0.267], ["C", "2i", 0.3905, 0.2148, 0.0539], ["C", "2i", 0.3901, 0.9344, 0.4502], ["C", "2i", 0.388, 0.6819, 0.6054], ["C", "2i", 0.3972, 0.5463, 0.7087], ["C", "2i", 0.4357, 0.0962, 0.3853], ["C", "2i", 0.4509, 0.129, 0.1644], ["C", "2i", 0.4574, 0.8404, 0.5642], ["H", "2i", -0.004, 0.8732, 0.0749], ["H", "2i", 0.0246, 0.8867, 0.6455], ["H", "2i", 0.0599, 0.5328, 0.1417], ["H", "2i", 0.1411, 0.5434, 0.4539], ["H", "2i", 0.1743, 0.8714, 0.8307], ["H", "2i", 0.1692, 0.3811, 0.3367], ["H", "2i", 0.1761, 0.2944, 0.6335], ["H", "2i", 0.2031, 0.429, 0.9587], ["H", "2i", 0.3306, 0.3007, 0.7962], ["H", "2i", 0.4543, 0.1673, 0.975], ["H", "2i", 0.4419, 0.9864, 0.8278], ["H", "2i", 0.4651, 0.5448, 0.7815], ["S", "2i", 0.2083, 0.7677, 0.2253]], "relaxed_in": "r²SCAN+rVV10", "before_relaxation": {"source": "a measured one from the Crystallography Open Database", "space_group": "P-1", "cell": {"a": 7.505, "b": 8.63, "c": 11.651, "alpha": 73.73, "beta": 77.67, "gamma": 77.53}, "sites": [["C", "2i", 0.0154, 0.0045, 0.3084], ["C", "2i", 0.0355, 0.884, 0.1504], ["C", "2i", 0.0543, 0.9972, 0.7943], ["C", "2i", 0.1616, 0.3996, 0.1592], ["C", "2i", 0.1717, 0.879, 0.3263], ["C", "2i", 0.2122, 0.547, 0.5239], ["C", "2i", 0.2247, 0.3173, 0.2664], ["C", "2i", 0.2318, 0.4129, 0.6227], ["C", "2i", 0.2393, 0.3502, 0.0543], ["C", "2i", 0.2844, 0.8379, 0.4226], ["C", "2i", 0.289, 0.681, 0.5149], ["C", "2i", 0.3256, 0.418, 0.7112], ["C", "2i", 0.3659, 0.1827, 0.2708], ["C", "2i", 0.3789, 0.2158, 0.057], ["C", "2i", 0.3885, 0.9325, 0.4504], ["C", "2i", 0.3898, 0.686, 0.6034], ["C", "2i", 0.4042, 0.5533, 0.704], ["C", "2i", 0.433, 0.0929, 0.3868], ["C", "2i", 0.4412, 0.133, 0.1656], ["C", "2i", 0.4587, 0.8425, 0.5628], ["H", "2i", 0.0034, 0.8675, 0.0806], ["H", "2i", 0.0348, 0.9213, 0.6416], ["H", "2i", 0.0642, 0.4907, 0.1576], ["H", "2i", 0.146, 0.5456, 0.4633], ["H", "2i", 0.1567, 0.9204, 0.8223], ["H", "2i", 0.1711, 0.3529, 0.3382], ["H", "2i", 0.181, 0.3184, 0.6292], ["H", "2i", 0.1972, 0.4084, 0.9802], ["H", "2i", 0.3368, 0.3266, 0.7789], ["H", "2i", 0.4318, 0.1803, 0.9851], ["H", "2i", 0.4628, 0.9592, 0.8326], ["H", "2i", 0.4664, 0.5552, 0.7664], ["S", "2i", 0.213, 0.767, 0.2203]]}}, "values": {"formation_energy_eV_per_atom": 0.074, "energy_above_hull_meV_per_atom": 191, "cohesive_energy_eV_per_atom": 5.54, "band_gap_eV": 0.91, "gap_is_direct": true, "least_direct_gap_eV": 0.91, "density_g_per_cm3": 1.43, "volume_Å3_per_atom": 10.02, "magnetic_order": "none", "covalent_groups_of_non_metals_per_formula_unit": {"C40H24S2": 1}, "dimensions_of_bonding": 0, "is_polar": false, "nearest_neighbours_Å": {"C–H": 1.08, "C–C": 1.37, "C–S": 1.71}, "neighbours": {"C1, C3, C4, C6, C7, C8, C9, C12, C14, C17 and C19": "1 H at 1.08 to 1.09 Å and 2 C at 1.37 to 1.41 Å (C–C–C 113 to 122°)", "C2": "1 H at 1.08 Å, 1 C at 1.37 Å and 1 S at 1.71 Å (C–C–S 111°)", "C5": "2 C at 1.38 and 1.45 Å (128° apart) and 1 S at 1.73 Å", "C10, C11, C13, C15, C16, C18 and C20": "3 C at 1.38 to 1.48 Å", "H1, H2, H3, H4, H5, H6, H7, H8, H9, H10, H11 and H12": "1 C at 1.08 to 1.09 Å", "S": "2 C at 1.71 and 1.73 Å (93° apart)"}, "lowest_mixture_of_other_formulas": [{"formula": "C", "share_of_atoms": 0.515}, {"formula": "CH4", "space_group": "I-43m", "share_of_atoms": 0.455, "formation_energy_eV_per_atom": -0.258, "structure_is_from": "the Materials Project"}, {"formula": "S", "share_of_atoms": 0.03}], "energy_above_that_mixture_meV_per_atom": 191}, "measured": ["Measured at 200 K: a = 7.505 Å, b = 8.630 Å, c = 11.651 Å, α = 73.73°, β = 77.67° and γ = 77.53° (Lo et al., Organic Chemistry Frontiers, 2017; COD 1553598). The relaxed volume is 5.2% smaller. In the measured cell, the relaxed fractional coordinates put every atom but H within 0.23 Å of its measured place, and every H within 0.41 Å. A measured place of H is often rough, above all where it was found with X-rays, which hardly see H and put it too near the atom that it is bonded to.", "Measured on C40H24S2 (P-1): optical gap 1.81 eV (film, UV-vis absorption onset).", "Measured: volume 10.57 Å³/atom (200 K, diffraction)."], "notes_on_the_results": {"notes": ["DFT reaches this structure both by itself and after a learned potential has taken the relaxation's first steps. No distortion of lower symmetry was looked for, except any that an order of spins or orbitals brings, so the crystal may be unstable against one.", "Its volume ends 5% smaller than in the measured structure from which it began. The calculation leaves out thermal and zero-point expansion.", "The strongest bonds, judged by their lengths, form separate C₄₀H₂₄S₂ groups, and the shortest contact between those is H–H at 2.19 Å. Between atoms other than H it is C–C at 3.37 Å.", "No moments survive from a start with parallel spins.", "The band gap is direct, at the zone-boundary point k = (0, 0, 0.5). Here k is in the reciprocal axes of the conventional cell.", "In our tests on crystals of molecules, so narrow a gap in r²SCAN+rVV10 was typically 25 to 40% narrower than HSE06's, which may itself be too narrow."]}, "run_times": {"relaxation_and_ground_state": ["The learned potential PET-MAD, first guess at the structure, which DFT may not use (66 atoms): 59 s on 4 vCPUs (AMD EPYC).", "r²SCAN+rVV10 single point, 2 runs (66 atoms, 18 k-points, spin-polarised): 29 to 40 s each on 16 vCPUs.", "r²SCAN+rVV10 relaxation, 5 runs (66 atoms): from 12 s (18 k-points, 2 steps) to 47 s (60 k-points, 2 steps) on 16 vCPUs, summing to 2.6 min.", "r²SCAN+rVV10 single point with band energies, 2 runs (66 atoms, 48 k-points): 21 s (bands at 31 k-points) and 28 s (bands at 129 k-points) on 16 vCPUs (AMD EPYC).", "Together these used 78 vCPU-minutes."]}}